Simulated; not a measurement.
{"fragment": "Al(CH3CH(CH2)CH3)3", "formula": "AlC12H27", "covered_by": "CH3CH(CH2)CH3*, 3 in the cell, or 1.6 a nm²", "abbreviations": {"CH3CH(CH2)CH3": "isobutyl, C4H9"}, "face": "θ-CuAl₂(001)", "about": "Part of a network of reactions for the thermal atomic layer deposition of CuAl2 on itself. The slab was cut from the crystal at rev-vdW-DF2's lattice (a = 6.044, c = 4.870 Å), and is 7.1 Å thick, with its lowest 55% of atoms held and Al outermost. In rev-vdW-DF2 it had the lowest surface energy of 29 endings of 9 low-index faces that aren't polar, each in its smallest cell, at chemical potentials midway between those of the film's equilibria with its two neighbouring solids. In rev-vdW-DF2's tests of this slab with Cl, CO and an adatom, a finer k-mesh than the energies' moved an energy of adsorption by up to 0.07 eV (5.8%), a wider cell (where the site was the same) by 0.02 eV (1.8%), and more held layers by 0.10 eV (8.0%), where the percentages are of those energies' mean size. The film is taken to be this form of the crystal, though it may grow in another, or be amorphous.", "method": "Plane-wave PAW DFT in our DFT code. rev-vdW-DF2 made the structures and vibrations, from starts that learned potentials proposed, and r²SCAN+rVV10, optB88-vdW and RPBE are single points on those structures. optB88-vdW is close kin to rev-vdW-DF2, so their agreement shows little. RPBE has no dispersion, so it binds large fragments too weakly, to the slab and to each other. A star marks what is adsorbed. Energies are electronic, with no zero-point energy unless they say so. PET-MAD ran with D3 dispersion. The slab is Al80Cu30, with its lowest 60 atoms held, in a cell of 1.83 nm² by 30 Å, with a dipole correction. Its k-mesh is 2×2 shifted for structures and 3×3 for energies, which are extrapolated from a Gaussian smearing of 0.2 eV. Each energy had a search for lower electronic states. rev-vdW-DF2's also tested for a magnet, and the other methods have spin only where it found one. In a bond or a structure the slab's atoms are marked (s) and the layer's (l), and z is from the slab's highest atom under the layer alone. Atoms count as bonded within 1.22 times the sum of their covalent radii plus 0.1 Å, and hollows of different stacking aren't told apart. Wavenumbers are with the slab held still, so by the reduced mass the stretch of a bond to one of its atoms is too low, by up to about half where that atom is much the lighter. The layer is held still too, so the stretch of a heavy atom's bond to one of its light atoms can be several times too low. The layer's copies are spectators, and whatever the equation names is added to them. Every structure has that same count, which stay whole on the slab but are arranged anew, and its energy is taken against the layer alone, as its own search arranged it, which needn't be the lowest way. What is added can squeeze the spectators into the rest of a small cell, which can cost more than on a wide face at this coverage. Only a metal atom that is added, bare or in a complex, may bond to spectators, and not if one of its ligands is their like. Any other bond to one counts as another species, and so as another step. Whether such a layer would form, or last at a process's temperature, isn't tested here.", "the_layer_alone_in_rev-vdW-DF2": {"copies_by_their_bonds": {"C to 1 Al": 3}}, "known_errors": ["Against 9 binding energies of H, O and small molecules on Ru, Rh and Ir, derived from measurements, the mean absolute error was 0.33 eV (29% of the mean size) in rev-vdW-DF2, 0.49 (43%) in r²SCAN+rVV10, 0.33 (29%) in optB88-vdW and 0.29 (25%) in RPBE. In rev-vdW-DF2, all of them were too strong. RPBE's error is mostly that of NH₃ and two alkanes, which it binds too weakly or not at all. In rev-vdW-DF2, 7 differences between them of over 0.2 eV (0.61 on average) were 25% off, and 100% had the right sign. So rev-vdW-DF2 missed our pass mark (0.2 eV and 25%, with differences under 50% off and 85% right in sign). Trends between faces are barely tested. No measured case had a halogen, a precursor or a large ligand, or was on Mo or a compound.", "In all 26 whole reactions that were checked against tabulated enthalpies (of metal halides, carbonyls and RuO₄), all four methods put the way from the gaseous precursor to the film too far uphill, by a mean 1.6 to 1.9 eV a molecule (47% to 57% of the mean size). Their spread doesn't show this error, and how it's shared among the steps is unknown.", "That check is of clean faces. Among spectators only two values were checked, water's binding among O on Ru and CO's barrier to burning among O on Rh (with 0.44 of a layer, against the measured 0.5), and the mean absolute error was 0.18 eV (20% of the mean size) in rev-vdW-DF2, 0.33 (37%) in r²SCAN+rVV10, 0.18 (21%) in optB88-vdW and 0.27 (30%) in RPBE. These are too few for a pass.", "A lower arrangement may exist. A fragment that is no step's reactant has seldom had such a start.", "Of 161 random states and tops on covered faces, a search twice as long from another seed found one lower by over 0.1 eV for 29 (18%), by 1.12 eV at most, and only a higher one for 25. It found one for 1 of the 2 that had none.", "In 14 random cases with no spin in the narrower cells, VASP's r²SCAN+rVV10 gave the saddles' heights over their two ends within 0.008 eV of this program's on average (1.0% of their mean size), and 0.04 eV at worst."], "search": "The learned potential PET-MAD relaxed 56 starts, and then 48 changes to the lowest. The starts brought the free molecule down onto the layer or into a hole in it, or took its poses from the clean face, so a lower form may lie behind a barrier. Some were set aside, as it broke up (8 starts). Another learned potential relaxed the lowest again. DFT relaxed 5 of the proposed structures.", "reaction": "Al(CH3CH(CH2)CH3)3(g) → Al(CH3CH(CH2)CH3)3*", "its_energy_eV": {"covered": {"rev-vdW-DF2": -1.59, "r²SCAN+rVV10": -1.64, "optB88-vdW": -1.87, "RPBE": 0.57, "range": "2.44 eV, 172% of their mean size (0.28 eV without RPBE)", "signs": "differ, but only by RPBE's"}}, "entrance": "PET-MAD pressed the molecule through the layer onto the slab and lifted it off in several ways, and DFT relaxed only the highest point of the lowest one or two, with the height of its centre held and springs that keep its bonds from stretching far, which can raise it. A point whose layer then moved by over 0.8 Å is passed over, so the easiest way in may be lower. It lay 6.5 Å from the slab, and at -0.06 eV against the free molecule in rev-vdW-DF2. So no clear barrier over the gas was seen, but the potential may hide one further in. The layer moved by up to 0.4 Å in that relaxation, so a point further in may lie higher.", "in_rev-vdW-DF2": {"bonded": "Al to 2 Al; C to 1 Al", "bonds_to_the_slab_Å": {"Al1–Al(s)": [2.71, 2.74], "C15–Al(s)": [2.21]}, "own_bonds_Å": {"Al1–C2": 2.0, "C2–C5": 1.54, "C5–C7": 1.53, "C5–C11": 1.53, "Al1–C15": 2.28, "C15–C18": 1.55, "C18–C20": 1.53, "C18–C24": 1.53, "Al1–C28": 2.0, "C28–C31": 1.54, "C31–C33": 1.53, "C31–C37": 1.53}, "bader_charge_e": -0.37, "bader_charges_e": {"Al1": 1.99, "C2": -0.65, "C5": 0.09, "C7": 0.02, "C11": 0.02, "C15": -0.8, "C18": 0.08, "C20": 0.02, "C24": 0.02, "C28": -0.65, "C31": 0.08, "C33": 0.02, "C37": 0.02}, "work_function_eV": {"the_layer_alone": 4.08, "with_it": 3.93}, "wavenumbers_cm-1": "40 42 47 53 61 64 69 74 85 94 109 119 137 158 172 187 201 215 241 242 246 255 268 273 290 313 344 361 378 384 396 406 415 507 557 569 602 645 657 796 802 808 884 892 898 924 924 929 937 940 943 989 993 996 1042 1047 1059 1141 1144 1147 1155 1158 1166 1183 1185 1206 1258 1269 1287 1290 1306 1307 1341 1343 1346 1350 1357 1361 1366 1370 1375 1421 1425 1428 1432 1432 1436 1442 1443 1446 1448 1450 1453 2741 2780 2794 2811 2868 2887 2905 2906 2909 2915 2919 2925 2927 2928 2929 2968 2977 2983 2985 2989 2990 2992 2994 2997 2998 3006 3011", "to_the_nearest_spectators_Å": ["H6–H(l) 2.40", "H14–H(l) 2.44", "H13–C(l) 2.77"], "structure_Å": "Al1 0.00 0.00 1.90; C2 1.84 -0.36 2.60; H3 2.39 -0.95 1.83; H4 2.38 0.60 2.65; C5 2.01 -1.10 3.94; H6 1.53 -2.09 3.85; C7 1.35 -0.36 5.11; H8 1.49 -0.91 6.05; H9 1.79 0.64 5.23; H10 0.27 -0.23 4.95; C11 3.50 -1.34 4.24; H12 3.64 -1.95 5.15; H13 3.98 -1.86 3.40; H14 4.02 -0.38 4.39; C15 -0.87 -2.10 2.07; H16 -0.17 -2.95 1.98; H17 -0.49 -1.65 3.02; C18 -2.27 -2.63 2.47; H19 -2.74 -3.11 1.58; C20 -3.23 -1.53 2.92; H21 -4.22 -1.96 3.17; H22 -2.85 -1.02 3.82; H23 -3.38 -0.78 2.13; C24 -2.14 -3.73 3.53; H25 -1.53 -4.57 3.15; H26 -1.67 -3.34 4.44; H27 -3.13 -4.13 3.80; C28 -1.29 1.28 2.74; H29 -1.50 0.93 3.78; H30 -2.26 1.20 2.21; C31 -0.88 2.76 2.80; H32 -0.61 3.08 1.77; C33 0.34 2.99 3.69; H34 1.22 2.45 3.32; H35 0.60 4.06 3.74; H36 0.14 2.65 4.72; C37 -2.05 3.64 3.25; H38 -1.78 4.71 3.25; H39 -2.93 3.51 2.59; H40 -2.37 3.37 4.28; Al(s) -0.67 -1.74 -0.10; Al(s) 0.29 0.87 -0.65; H(l) 2.22 -4.38 3.62; H(l) 4.53 1.96 3.93; C(l) 5.66 -4.03 3.02"}, "notes": ["So that value says nothing of the layer's effect, and isn't given."], "doubts": ["Some of these results are doubtful; see the notes after them."], "notes_on_the_results": {"doubts": ["In rev-vdW-DF2 1 of 5 starts of Al(CH3CH(CH2)CH3)3* didn't stay as they were. The lowest of those became Al(CH3CH(CH2)CH3)2* + CH3CH(CH2)CH3*, 0.10 eV above the given state, which may be short-lived.", "On PET-MAD 8 of 56 starts of Al(CH3CH(CH2)CH3)3* broke up, so it may split where it reaches the slab, as most of those starts put it in a ready hole in the layer. Its state is only the lowest that stayed whole."]}, "run_times": ["a search for a fragment's layers with the learned potential PET-MAD (266 atoms): 10,090 s on 16 vCPUs (AMD EPYC).", "anneals by molecular dynamics, and relaxations with a learned potential, and not DFT (149 atoms): 92 s on one shared H100.", "relaxations with a learned potential, and not DFT, 2 runs (149 to 189 atoms): 2 to 3 s each on one shared H100.", "rev-vdW-DF2 relaxation of a slab in our DFT code, 10 runs (149 to 189 atoms): 176 to 1,263 s each on 16 vCPUs (AMD EPYC, Intel Xeon).", "rev-vdW-DF2 single point on a slab in our DFT code, with a search for lower electronic states, 7 runs (149 to 189 atoms): 57 to 540 s each on 16 vCPUs (AMD EPYC, Intel Xeon).", "a search for a fragment's poses with the learned potential PET-MAD (150 atoms): 2,524 s on 16 vCPUs (AMD EPYC).", "a search for a fragment's poses among spectators with the learned potential PET-MAD (189 atoms): 4,348 s on 16 vCPUs (Intel Xeon).", "r²SCAN+rVV10 single point on a slab in our DFT code, with a search for lower electronic states, 5 runs (149 to 189 atoms): 329 to 625 s each on 16 vCPUs (AMD EPYC, Intel Xeon).", "optB88-vdW single point on a slab in our DFT code, with a search for lower electronic states, 5 runs (149 to 189 atoms): 135 to 165 s each on 16 vCPUs (AMD EPYC, Intel Xeon).", "RPBE single point on a slab in our DFT code, with a search for lower electronic states, 5 runs (149 to 189 atoms): 68 to 265 s each on 16 vCPUs (AMD EPYC, Intel Xeon).", "a run of our DFT code that needed more memory, 3 runs (149 to 189 atoms): 958 to 1,240 s each on 16 vCPUs (Intel Xeon).", "rev-vdW-DF2 single point on a slab in our DFT code, with a search for lower electronic states, 3 runs (149 to 189 atoms): 371 to 1,489 s each on 32 vCPUs (Intel Xeon).", "rev-vdW-DF2 force constants of an adsorbate by finite differences in our DFT code, 7 runs (189 atoms): 1,202 to 5,442 s each on 16 vCPUs (AMD EPYC, Intel Xeon).", "rev-vdW-DF2 relaxation with a molecule's height held in our DFT code, with the learned potential PET-MAD choosing the steps, 2 runs (189 atoms): 210 to 265 s each on 16 vCPUs (AMD EPYC)."]}